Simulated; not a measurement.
{"material": "P2₁ HfZrO₄(10-2) on I4₁/amd Mo₂N(101), which rearranged", "what": "A dielectric film's permittivity, and the inverse capacitance of its ideal interface, calculated in r²SCAN+rVV10", "check_against_measurements": "The interface capacitance from this method failed its check against measurements, so it is only an ideal, abrupt interface's and shouldn't be taken for a real device's. On six measured capacitors it did worse than guessing, being about 60 m²/F too low for two of amorphous Al₂O₃, for which sapphire stood in, and from 7 too low to 9 too high for the others. The permittivities were far better than guessing, but also missed the bars that were set beforehand: the static one through a few crystals with soft modes, and the electronic one narrowly.", "cell": {"method": "Both lattices are from r²SCAN+rVV10 in VASP, and the electrode is strained to fit the film. This is the pair's smallest fit, whose faces needn't be those that would grow. The learned potential PET-MAD, with D3's dispersion, relaxed 96 placings and chose the endings and how the two lie. r²SCAN+rVV10 in our DFT code then relaxed the stack to 0.01 eV/Å, within any symmetry that it nearly had, and with the electrode's last 3 Å held where that potential left it. The DFT runs have no spin. It wasn't searched for unstable modes, and nothing tests whether the two would react.", "film": {"bulk_lattice_lengths_A": [5.039, 5.06, 5.247], "atoms": 120, "thickness_between_outer_atoms_A": 22.7, "plane_at_the_interface_before_relaxing": "2 O and 1 Zr and 1 Hf"}, "electrode": {"bulk_lattice_lengths_A": [4.255, 4.255, 7.913], "atoms": 54, "thickness_between_outer_atoms_A": 10.3, "plane_at_the_interface_before_relaxing": "3 Mo", "strain_in_the_plane": "+2.9% and −2.6%"}, "shortest_distance_across": "2.13 Å, from the electrode's Mo to the film's O"}, "warnings": ["The film is one ordered cell that stands in for an alloy, and its face is named on that cell's axes.", "Some of these results are doubtful; see the notes after them."], "definitions": "The permittivity is along the film's normal. For a film of thickness t, 1/C per area is t/(ε ε₀) plus this one interface's inverse capacitance, and a capacitor's other interface adds its own. t counts from where the film would begin if all its atoms had the density of its middle, and each Å by which that plane is moved into the film adds 11.29/ε m²/F. A negative value only means that the film acts thinner than t. The added oxide thickness is the same quantity in Å of SiO₂. The electrode's imperfect screening is included. A small part of that, the Fermi level's rise within its bands, was worked out from its levels outside the program. Here t counts from 0.69 Å above the electrode's highest atom. Our DFT code's own output counts t from the input's dielectric_boundary, midway between the two sides, and lacks that small part, so it prints another value.", "with_relaxed_ions": {"method": "r²SCAN+rVV10, on 5×3 k-points with 0.15 eV of Gaussian smearing. A charged sheet over the film draws in 3×10¹² electrons per cm², and the values come from a straight line through the potential's change in the film. The ions relax in its field, at 0 K, with the film free along its normal and in shear but clamped in its plane. Constant forces cancel those that the first relaxation left.", "program": "Our DFT code (PAW, 500 eV)", "known_error": "The permittivity was a median of 4% from measurements at room temperature, on 39 crystals, but four of the five measured above 30 came out 18 to 110% too high. The inverse capacitance failed its check, and in trials on about 40 stacks a thicker film, a tighter relaxation or an electrode's finer k-mesh moved it by up to 0.8 m²/F, but for one that then fell into another structure.", "warnings": ["Some of these results are doubtful; see the notes after them."], "errors_from_the_lines_bend_and_any_leak_alone": {"permittivity": 0.2, "inverse_capacitance_m2_per_F": 0.07}, "static_permittivity": 20.9, "inverse_interface_capacitance_m2_per_F": 0.0, "added_oxide_thickness_A": 0.0, "notes_on_the_results": {"warnings": ["The gate stack's results may be inaccurate because the permittivity varies by 1.1% near the middle of the film. Use a thicker film of one material."]}}, "with_frozen_ions": {"method": "r²SCAN+rVV10, on 5×3 k-points with 0.15 eV of Gaussian smearing. A charged sheet over the film draws in 3×10¹² electrons per cm², and the values come from a straight line through the potential's change in the film. The ions are frozen.", "program": "Our DFT code (PAW, 500 eV)", "known_error": "The permittivity was 5% too high on average, against 36 measured crystals. This inverse capacitance wasn't compared with measurements. A k-mesh twice as fine moved it by up to 0.3 m²/F on ten electrodes. VASP repeated it within 0.5 on five of the six stacks that had a value in both codes.", "errors_from_the_lines_bend_and_any_leak_alone": {"permittivity": 0.002, "inverse_capacitance_m2_per_F": 0.01}, "electronic_permittivity": 4.85, "inverse_interface_capacitance_m2_per_F": -0.2, "added_oxide_thickness_A": -0.1}, "bulk_crystal": {"method": "The dielectric response of the film's bulk crystal in r²SCAN+rVV10, along the film's normal, at 0 K and in a fixed cell", "program": "our DFT code", "known_error": "Against measurements, the electronic value was 5% too high on average (41 crystals). The static one was a median of 5% off (43), but up to 60% too high where a mode is soft, and over three times too high in rutile.", "pressure_at_this_lattice_GPa": 0.3, "static_permittivity": 20.7, "electronic_permittivity": 4.86}, "structure": {"about": "As relaxed above. The first 120 atoms are the film's.", "cell_in_the_plane_A": [[5.06, 0.0], [0.0, 11.362]], "symbols": "Hf O Zr O O O O O O Zr O Hf Hf O Zr O O O O O O Zr O Hf Hf O Zr O O O O O O Zr O Hf Hf O Zr O O O O O O Zr O Hf Hf O Zr O O O O O O Zr O Hf Hf O Zr O O O O O O Zr O Hf Hf O Zr O O O O O O Zr O Hf Hf O Zr O O O O O O Zr O Hf Hf O Zr O O O O O O Zr O Hf Hf O Zr O O O O O O Zr O Hf Mo N N Mo Mo Mo Mo N N Mo Mo Mo Mo N N Mo Mo Mo Mo N N Mo Mo Mo Mo N N Mo Mo Mo Mo N N Mo Mo Mo Mo N N Mo Mo Mo Mo N N Mo Mo Mo Mo N N Mo Mo Mo", "positions_A": "0.50 9.59 39.20; 1.63 8.24 40.02; 2.43 3.98 39.42; 1.41 2.43 40.07; 1.21 5.57 39.26; 3.69 5.72 39.09; 1.66 11.20 39.08; 4.22 11.27 38.98; 4.18 3.24 38.68; 0.33 1.53 38.64; 4.11 8.50 38.33; 2.43 7.18 38.53; 4.99 5.06 37.68; 1.64 3.67 37.59; 2.80 10.94 37.39; 1.56 9.07 37.52; 1.44 1.18 36.93; 3.95 1.28 36.72; 1.22 6.55 36.85; 3.74 6.61 36.65; 4.45 10.19 36.31; 5.00 8.24 36.30; 4.33 3.96 36.04; 2.63 2.75 35.99; 0.14 0.49 35.22; 1.93 10.73 35.30; 2.53 6.36 34.96; 1.85 4.45 34.97; 1.29 8.07 34.67; 3.81 8.16 34.47; 1.34 2.04 34.46; 3.87 2.15 34.28; 4.39 5.76 34.03; 5.10 3.85 34.02; 4.41 10.79 33.69; 2.57 9.68 33.71; 5.09 7.44 32.91; 1.84 6.30 32.92; 2.57 1.91 32.61; 1.88 11.35 32.61; 1.31 3.62 32.31; 3.84 3.71 32.14; 1.31 8.93 32.15; 3.84 9.03 31.98; 4.41 1.28 31.69; 5.10 10.73 31.66; 4.38 6.34 31.37; 2.57 5.20 31.37; 5.10 2.97 30.59; 1.86 1.84 30.59; 2.57 8.80 30.29; 1.88 6.88 30.26; 1.32 10.50 29.98; 3.84 10.59 29.81; 1.31 4.47 29.81; 3.84 4.56 29.65; 4.42 8.18 29.36; 5.10 6.27 29.34; 4.39 1.87 29.04; 2.58 0.73 29.04; 5.11 9.86 28.25; 1.87 8.73 28.25; 2.57 4.33 27.96; 1.89 2.41 27.93; 1.31 6.05 27.65; 3.84 6.14 27.48; 1.31 0.00 27.49; 3.85 0.09 27.32; 4.42 3.72 27.04; 5.10 1.80 27.01; 4.39 8.76 26.70; 2.57 7.63 26.70; 5.11 5.41 25.94; 1.86 4.26 25.94; 2.58 11.22 25.63; 1.88 9.31 25.59; 1.32 1.55 25.33; 3.85 1.66 25.16; 1.30 6.90 25.14; 3.83 7.00 24.97; 4.42 10.60 24.69; 5.10 8.69 24.65; 4.41 4.30 24.41; 2.59 3.15 24.41; 5.12 0.92 23.59; 1.87 11.15 23.58; 2.57 6.78 23.27; 1.91 4.86 23.29; 1.31 8.48 22.96; 3.84 8.57 22.77; 1.34 2.41 22.88; 3.88 2.51 22.69; 4.40 6.16 22.36; 5.13 4.24 22.41; 4.38 11.23 22.01; 2.58 10.07 22.02; 5.09 7.84 21.21; 1.79 6.69 21.21; 2.63 2.26 21.01; 1.88 0.39 20.91; 1.37 3.92 20.77; 3.90 4.08 20.60; 1.32 9.34 20.45; 3.86 9.47 20.26; 4.40 1.65 19.95; 0.07 11.12 19.94; 4.22 6.80 19.72; 2.63 5.48 19.80; 0.13 3.43 19.01; 1.96 2.34 18.93; 2.61 9.34 18.57; 1.59 7.62 18.19; 1.42 11.07 18.26; 4.02 10.96 18.02; 1.19 5.07 18.50; 3.74 4.73 18.08; 3.95 8.25 17.50; 4.95 6.49 17.67; 4.56 2.40 17.34; 2.81 1.20 17.52; 1.86 9.72 6.26; 2.72 7.83 6.00; 0.13 8.95 6.88; 1.08 7.10 7.03; 3.57 8.21 7.86; 1.17 9.41 8.78; 0.49 6.84 9.67; 4.52 8.65 9.75; 2.16 9.86 10.72; 2.77 7.86 10.64; 0.37 9.07 11.63; 4.85 6.53 12.42; 2.17 7.58 13.27; 1.43 9.51 13.40; 0.65 6.89 15.58; 4.87 8.63 14.41; 2.38 9.92 15.11; 2.39 7.65 16.17; 0.18 2.14 6.26; 1.03 0.25 6.00; 3.51 1.38 6.88; 4.45 10.89 7.03; 1.88 0.64 7.86; 4.54 1.84 8.78; 3.88 10.63 9.69; 2.84 1.07 9.78; 0.46 2.28 10.68; 1.08 0.29 10.70; 3.78 1.51 11.64; 3.16 10.31 12.49; 0.62 0.10 13.47; 4.82 1.96 13.57; 4.27 10.66 14.82; 3.06 1.17 14.40; 0.59 2.30 15.51; 0.51 11.18 16.30; 3.55 5.93 6.26; 4.40 4.04 6.00; 1.82 5.16 6.88; 2.77 3.31 7.03; 0.20 4.42 7.86; 2.85 5.63 8.78; 2.19 3.05 9.71; 1.13 4.85 9.70; 3.80 6.06 10.65; 4.47 4.07 10.65; 2.03 5.23 11.58; 1.41 2.71 12.52; 3.92 3.81 13.36; 3.04 5.72 13.26; 2.24 3.16 14.53; 1.36 5.11 14.39; 4.03 6.08 14.97; 3.41 3.76 16.09"}, "notes_on_the_results": {"warnings": ["The electrode's bonds have changed by 0.15 Å rms since it was joined, so it may no longer have the named structure."]}, "run_times": ["structure search with the learned potential PET-MAD and D3 (174 atoms): 476 s on 16 vCPUs (Intel Xeon).", "r²SCAN+rVV10 relaxation of the stack in our DFT code (174 atoms): 937 s on 32 vCPUs (AMD EPYC).", "r²SCAN+rVV10 gating of the stack with frozen ions in our DFT code (174 atoms): 827 s on 32 vCPUs (AMD EPYC).", "r²SCAN+rVV10 gating of the stack with relaxed ions in our DFT code (174 atoms): 4,087 s on 60 vCPUs (Intel Xeon).", "r²SCAN+rVV10 dielectric response of the bulk crystal in our DFT code (12 atoms): 72 s on 16 vCPUs (AMD EPYC)."]}